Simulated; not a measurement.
{"formula": "PbMgFe2O6", "space_group": "R3", "property": "relaxed structure and formation energy", "method": {"name": "r²SCAN+U (U = 2.5 eV on Fe)", "program": "dft", "known_error": "On oxides and halides with a U in our tests, it missed measured formation enthalpies by 0.03 eV per atom and volumes by 1% on average. Its competing phases and elements may have used any of our builds. Put on one zero, their energies agreed within 0.13 meV per atom in nine of ten, but about one magnetic run in fifty ended in another state."}, "notes": ["A learned potential took the relaxation's first steps, and DFT finished it. No distortion of lower symmetry was looked for, except any that an order of spins or orbitals brings, so the crystal may be unstable against one.", "The values with spin–orbit coupling rest on a further run, with no atom moved and the spins started along c. All the others leave it out. In our tests on four compounds of Pb, formation energies lay 0.12 eV per atom below measured enthalpies on average without the coupling, and 0.03 below with it.", "The hull is built from a list of measured and predicted phases of these elements, in the same method. Most of those were relaxed by a learned potential and then loosely by DFT, which in a few left the potential's cell as it was.", "The energies of the metals with a U, and of O₂, F₂ and Cl₂, each have a shift that is fitted to measured formation enthalpies.", "A label such as Fe1 counts that element's sites, in the structure's order.", "The formation energy is relative to fcc Pb, hcp Mg, Fe's fitted energy and O₂'s fitted energy.", "Our list of phases has no other structure of this formula, so none was compared.", "In our tests on oxides, the gap in r²SCAN with a U missed measured ones by 0.5 eV on average, and was about as often too wide as too narrow.", "r²SCAN+U can choose the wrong magnetic order, or give one to a crystal that really has none."], "structure": {"cell": {"a": 5.244, "c": 13.992}, "sites": [["Pb", "3a", 0, 0, 0], ["Mg", "3a", 0, 0, 0.4943], ["Fe", "3a", 0, 0, 0.2802], ["Fe", "3a", 0, 0, 0.7882], ["O", "9b", 0.019, 0.6455, 0.552], ["O", "9b", 0.0236, 0.3891, 0.0544]], "relaxed_in": "r²SCAN+U (U = 2.5 eV on Fe)", "before_relaxation": {"source": "a calculated one from the Alexandria database", "space_group": "R3", "cell": {"a": 5.311, "c": 14.199}, "sites": [["Pb", "3a", 0, 0, 0], ["Mg", "3a", 0, 0, 0.4959], ["Fe", "3a", 0, 0, 0.282], ["Fe", "3a", 0, 0, 0.7888], ["O", "9b", 0.0184, 0.6465, 0.553], ["O", "9b", 0.0241, 0.3886, 0.0557]]}}, "values": {"formation_energy_eV_per_atom": -1.761, "energy_above_hull_meV_per_atom": 35, "band_gap_eV": 1.54, "gap_is_direct": false, "least_direct_gap_eV": 1.78, "density_g_per_cm3": 6.57, "volume_Å3_per_atom": 11.11, "magnetic_order": "ferrimagnetic", "kind_of_order_is_decided_in_this_method": true, "net_moment_μB_per_formula_unit": 0.0, "formation_energy_with_spin_orbit_eV_per_atom": -1.737, "band_gap_with_spin_orbit_eV": 1.56, "dimensions_of_bonding": 3, "is_polar": true, "nearest_neighbours_Å": {"Fe–O": 1.95, "Mg–O": 2.07, "Pb–O": 2.12}, "neighbours": {"Pb": "6 O (3 at 2.12 and 3 at 2.26 Å) [PbO₆ octahedron, angles 75 to 108°]", "Mg": "6 O (3 at 2.07 and 3 at 2.15 Å) [MgO₆ octahedron, angles 77 to 106°]", "Fe1": "6 O (3 at 1.95 and 3 at 2.16 Å) [FeO₆ octahedron, uneven bonds, angles 77 to 102°]", "Fe2": "6 O (3 at 1.98 and 3 at 2.10 Å) [FeO₆ octahedron, angles 82 to 99°]", "O1": "2 Fe at 1.95 and 2.10 Å, 1 Mg at 2.07 Å and 1 Pb at 2.26 Å", "O2": "2 Fe at 1.98 and 2.16 Å, 1 Pb at 2.12 Å and 1 Mg at 2.15 Å"}, "shortest_distances_of_other_pairs_Å": {"Pb–Fe": 2.96, "Mg–Fe": 3.0, "Fe–Fe": 3.76, "Pb–Mg": 3.77}, "lowest_mixture_of_other_formulas": [{"formula": "MgFe2O4", "space_group": "P4_122", "share_of_atoms": 0.7, "formation_energy_eV_per_atom": -2.111, "structure_is_from": "the Materials Project"}, {"formula": "PbO2", "space_group": "P4_2/mnm", "share_of_atoms": 0.3, "formation_energy_eV_per_atom": -1.063, "structure_is_from": "the Materials Project"}], "energy_above_that_mixture_meV_per_atom": 35}, "notes_on_the_results": {"notes": ["Through its 6 O, Pb shares a face with 1 Fe, edges with 3 Fe, and corners with 6 Mg and 3 Fe. Through its 6 O, Mg shares a face with 1 Fe, edges with 3 Fe, and corners with 6 Pb and 3 Fe. Through its 6 O, Fe1 shares a face with 1 Mg, edges with 3 Pb, and corners with 3 Mg and 6 Fe (Fe–O–Fe 136 to 140°). Through its 6 O, Fe2 shares a face with 1 Pb, edges with 3 Mg, and corners with 3 Pb and 6 Fe (Fe–O–Fe 136 to 140°).", "Its opposed Fe moments are equal, as in an antiferromagnet, and it counts as ferrimagnetic only because no symmetry relates their sites.", "Occupations of the d shells' natural orbitals, out of 1 for each spin, with U = 2.5 eV on Fe: Fe1, majority 1.00 × 3, 0.99 × 2 and minority 0.26 × 2, 0.10 × 3; Fe2, majority 1.00 × 3, 0.99 × 2 and minority 0.27 × 2, 0.09 × 3.", "The band gap runs from the top of the valence bands at a point near k = (0, 0, 1) in the spin of the positive moments to the bottom of the conduction bands at Γ in the other. The least direct gap within one spin lies at a point near k = (0, 0, 0.16). Here k is in the reciprocal axes of the conventional cell."]}, "run_times": {"relaxation_and_ground_state": ["The learned potential PET-OMat, first guess at the structure, which DFT may not use (10 atoms): 9 s on 4 vCPUs (AMD EPYC).", "r²SCAN+U single point, 12 runs (spin-polarised): from 6 s (10 atoms, 4×4×4 k-mesh, light settings) to 40 s (10 atoms, 7×7×7 k-mesh) on 4 vCPUs, summing to 3.3 min.", "r²SCAN+U relaxation, 2 runs (10 atoms, 98 k-points, spin-polarised): 9 s (6 steps) and 15 s (7 steps) on 16 vCPUs (Intel Xeon).", "r²SCAN+U single point (10 atoms, 4×4×4 k-mesh, light settings): 7 s on 4 vCPUs (AMD EPYC).", "r²SCAN+U single point with band energies, 3 runs (10 atoms, 7×7×7 k-mesh, spin-polarised): from 8 s (bands at 11 k-points) to 20 s (bands at 91 k-points) on 16 vCPUs (Intel Xeon), summing to 39 s.", "r²SCAN+U single point with band energies (10 atoms, 4×4×4 k-mesh, bands at 16 k-points, spin-polarised): 15 s on 4 vCPUs (Intel Xeon).", "r²SCAN+U+SOC single point with band energies (10 atoms, 4×4×4 k-mesh, bands at 16 k-points): 9 s on 16 vCPUs (Intel Xeon).", "Together these used 34 vCPU-minutes."]}}